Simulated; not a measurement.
{"series": "Core levels after adsorption of SiHMe3 on the bare (100) faces of group IV", "what_changes": "the crystal", "about": "These values are gathered from the members' own records, and the series may have further members that aren't given here. A pair of members is compared in the methods that have both. The methods disagree on it if two put it in opposite orders, each by more than any stated margin, and it's otherwise too close to tell if one is within that margin. Signs are counted likewise. A percentage is null where the mean size is within the margin. Agreement between methods doesn't show that they're right.", "quantities": [{"quantity": "Si 2p3/2 binding energy from the clean face's vacuum level, in eV", "methods_and_checks": ["Plane-wave PAW DFT in VASP 6.6.1, as the difference of total energies with and without a core hole, corrected on a surface for the hole's periodic images. Each functional takes the same structure, which r²SCAN+rVV10 in our DFT code relaxed, mostly from a learned potential's proposal. Each element's binding energies are tied to one measured line, so the functionals' agreement on their size shows little, and it's their changes between members that test them. The runs have a frozen core, and on our test molecules r²SCAN's 2p shifts of Al, Si, P and S were on average 6 to 7% larger than all-electron PySCF's, by up to 0.6 eV, and some metals' were off by as large a share or more. A small shift whose initial- and final-state parts nearly cancel can be off by a larger one. A member with unlike atoms of an element gives the sort that its note names. Unless the quantity names an element, that atom can be of another element from one member to the next, as the one that binds comes first. Outside metals each face has its own zero, its vacuum level, so a change of binding energy between faces includes that of their potentials, and spectra wouldn't show it as it stands. Members can differ in their site and coverage, and their own records have the known errors."], "members": [{"member": "bare Si(100), with buckled dimers (p(2×2))", "note": "2p3/2 of Si in SiHMe3, bonded to H and 3 C; its own record has a doubt; its sort is unchecked against measurements. Its energy was slow to settle, probably as electrons drifted into a level that the hole pulls down, so every functional's value may include some or all of that transfer.", "HSE06": 106.07, "PBEsol": 105.87}, {"member": "bare Si₀.₅Ge₀.₅(100), with buckled dimers (p(2×2))", "note": "2p3/2 of Si in SiHMe3, bonded to H and 3 C; its own record has a doubt; its sort is unchecked against measurements. Its energy was slow to settle, probably as electrons drifted into a level that the hole pulls down, so every functional's value may include some or all of that transfer.", "HSE06": 105.91, "PBEsol": 105.7}, {"member": "bare Ge(100), with buckled dimers (p(2×2))", "note": "2p3/2 of Si in SiHMe3, bonded to H and 3 C; its sort is unchecked against measurements", "r²SCAN": 105.58, "HSE06": 105.63, "PBEsol": 105.48}]}, {"quantity": "shift from free SiHMe3's Si bonded to H and 3 C, in eV", "methods_and_checks": ["Plane-wave PAW DFT in VASP 6.6.1, as the difference of total energies with and without a core hole, corrected on a surface for the hole's periodic images. Each functional takes the same structure, which r²SCAN+rVV10 in our DFT code relaxed, mostly from a learned potential's proposal. Each element's binding energies are tied to one measured line, so the functionals' agreement on their size shows little, and it's their changes between members that test them. The runs have a frozen core, and on our test molecules r²SCAN's 2p shifts of Al, Si, P and S were on average 6 to 7% larger than all-electron PySCF's, by up to 0.6 eV, and some metals' were off by as large a share or more. A small shift whose initial- and final-state parts nearly cancel can be off by a larger one. A member with unlike atoms of an element gives the sort that its note names. Unless the quantity names an element, that atom can be of another element from one member to the next, as the one that binds comes first. Outside metals each face has its own zero, its vacuum level, so a change of binding energy between faces includes that of their potentials, and spectra wouldn't show it as it stands. Members can differ in their site and coverage, and their own records have the known errors."], "members": [{"member": "bare Si(100), with buckled dimers (p(2×2))", "note": "2p3/2 of Si in SiHMe3, bonded to H and 3 C; counted from free SiHMe3's Si bonded to H and 3 C; its own record has a doubt; its sort is unchecked against measurements. Its energy was slow to settle, probably as electrons drifted into a level that the hole pulls down, so every functional's value may include some or all of that transfer.", "HSE06": 0.09, "PBEsol": -0.13}, {"member": "bare Si₀.₅Ge₀.₅(100), with buckled dimers (p(2×2))", "note": "2p3/2 of Si in SiHMe3, bonded to H and 3 C; counted from free SiHMe3's Si bonded to H and 3 C; its own record has a doubt; its sort is unchecked against measurements. Its energy was slow to settle, probably as electrons drifted into a level that the hole pulls down, so every functional's value may include some or all of that transfer.", "HSE06": -0.08, "PBEsol": -0.3}, {"member": "bare Ge(100), with buckled dimers (p(2×2))", "note": "2p3/2 of Si in SiHMe3, bonded to H and 3 C; counted from free SiHMe3's Si bonded to H and 3 C; its sort is unchecked against measurements", "r²SCAN": -0.38, "HSE06": -0.35, "PBEsol": -0.52}]}, {"quantity": "C 1s binding energy from the clean face's vacuum level, in eV", "methods_and_checks": ["Plane-wave PAW DFT in VASP 6.6.1, as the difference of total energies with and without a core hole, corrected on a surface for the hole's periodic images. Each functional takes the same structure, which r²SCAN+rVV10 in our DFT code relaxed, mostly from a learned potential's proposal. Each element's binding energies are tied to one measured line, so the functionals' agreement on their size shows little, and it's their changes between members that test them. The runs have a frozen core, and on our test molecules r²SCAN's 2p shifts of Al, Si, P and S were on average 6 to 7% larger than all-electron PySCF's, by up to 0.6 eV, and some metals' were off by as large a share or more. A small shift whose initial- and final-state parts nearly cancel can be off by a larger one. A member with unlike atoms of an element gives the sort that its note names. Unless the quantity names an element, that atom can be of another element from one member to the next, as the one that binds comes first. Outside metals each face has its own zero, its vacuum level, so a change of binding energy between faces includes that of their potentials, and spectra wouldn't show it as it stands. Members can differ in their site and coverage, and their own records have the known errors."], "members": [{"member": "bare Si(100), with buckled dimers (p(2×2))", "note": "1s of C in SiHMe3, bonded to 3 H and Si; its sort is unchecked against measurements", "r²SCAN": 289.54, "HSE06": 289.56, "PBEsol": 289.51}, {"member": "bare Si₀.₅Ge₀.₅(100), with buckled dimers (p(2×2))", "note": "1s of C in SiHMe3, bonded to 3 H and Si; its sort is unchecked against measurements", "r²SCAN": 289.45, "HSE06": 289.46, "PBEsol": 289.41}, {"member": "bare Ge(100), with buckled dimers (p(2×2))", "note": "1s of C in SiHMe3, bonded to 3 H and Si; its sort is unchecked against measurements", "r²SCAN": 289.18, "HSE06": 289.18, "PBEsol": 289.15}], "agreement": {"margin": 0.1, "all methods": {"on_each_member's_sign": {"agree": 3, "disagree": 0}, "on_each_pair's_order": {"agree": 2, "disagree": 0, "too_close_to_tell": 1}}, "HSE06 against r²SCAN": {"on_each_member's_sign": {"agree": 3, "disagree": 0}, "on_each_pair's_order": {"agree": 2, "disagree": 0, "too_close_to_tell": 1}, "mean_difference": 0.01, "mean_absolute_difference_as_percent_of_the_mean_size": 0.0, "mean_absolute_difference_in_changes_between_members_as_percent_of_their_mean_size": 5.6}, "PBEsol against r²SCAN": {"on_each_member's_sign": {"agree": 3, "disagree": 0}, "on_each_pair's_order": {"agree": 2, "disagree": 0, "too_close_to_tell": 1}, "mean_difference": -0.0333, "mean_absolute_difference_as_percent_of_the_mean_size": 0.0, "mean_absolute_difference_in_changes_between_members_as_percent_of_their_mean_size": 2.8}}}, {"quantity": "shift from free SiHMe3's C bonded to 3 H and Si, in eV", "methods_and_checks": ["Plane-wave PAW DFT in VASP 6.6.1, as the difference of total energies with and without a core hole, corrected on a surface for the hole's periodic images. Each functional takes the same structure, which r²SCAN+rVV10 in our DFT code relaxed, mostly from a learned potential's proposal. Each element's binding energies are tied to one measured line, so the functionals' agreement on their size shows little, and it's their changes between members that test them. The runs have a frozen core, and on our test molecules r²SCAN's 2p shifts of Al, Si, P and S were on average 6 to 7% larger than all-electron PySCF's, by up to 0.6 eV, and some metals' were off by as large a share or more. A small shift whose initial- and final-state parts nearly cancel can be off by a larger one. A member with unlike atoms of an element gives the sort that its note names. Unless the quantity names an element, that atom can be of another element from one member to the next, as the one that binds comes first. Outside metals each face has its own zero, its vacuum level, so a change of binding energy between faces includes that of their potentials, and spectra wouldn't show it as it stands. Members can differ in their site and coverage, and their own records have the known errors."], "members": [{"member": "bare Si(100), with buckled dimers (p(2×2))", "note": "1s of C in SiHMe3, bonded to 3 H and Si; counted from free SiHMe3's C bonded to 3 H and Si; its sort is unchecked against measurements", "r²SCAN": -0.38, "HSE06": -0.37, "PBEsol": -0.48}, {"member": "bare Si₀.₅Ge₀.₅(100), with buckled dimers (p(2×2))", "note": "1s of C in SiHMe3, bonded to 3 H and Si; counted from free SiHMe3's C bonded to 3 H and Si; its sort is unchecked against measurements", "r²SCAN": -0.47, "HSE06": -0.48, "PBEsol": -0.58}, {"member": "bare Ge(100), with buckled dimers (p(2×2))", "note": "1s of C in SiHMe3, bonded to 3 H and Si; counted from free SiHMe3's C bonded to 3 H and Si; its sort is unchecked against measurements", "r²SCAN": -0.74, "HSE06": -0.75, "PBEsol": -0.84}], "agreement": {"margin": 0.1, "all methods": {"on_each_member's_sign": {"agree": 3, "disagree": 0}, "on_each_pair's_order": {"agree": 2, "disagree": 0, "too_close_to_tell": 1}}, "HSE06 against r²SCAN": {"on_each_member's_sign": {"agree": 3, "disagree": 0}, "on_each_pair's_order": {"agree": 2, "disagree": 0, "too_close_to_tell": 1}, "mean_difference": -0.00333, "mean_absolute_difference_as_percent_of_the_mean_size": 1.9, "mean_absolute_difference_in_changes_between_members_as_percent_of_their_mean_size": 5.6}, "PBEsol against r²SCAN": {"on_each_member's_sign": {"agree": 3, "disagree": 0}, "on_each_pair's_order": {"agree": 2, "disagree": 0, "too_close_to_tell": 1}, "mean_difference": -0.103, "mean_absolute_difference_as_percent_of_the_mean_size": 19.5, "mean_absolute_difference_in_changes_between_members_as_percent_of_their_mean_size": 2.8}}}, {"quantity": "shift from the substrate's own line, of a surface atom that the species has changed, in eV", "methods_and_checks": ["Plane-wave PAW DFT in VASP 6.6.1, as the difference of total energies with and without a core hole, corrected on a surface for the hole's periodic images. Each functional takes the same structure, which r²SCAN+rVV10 in our DFT code relaxed, mostly from a learned potential's proposal. Each element's binding energies are tied to one measured line, so the functionals' agreement on their size shows little, and it's their changes between members that test them. The runs have a frozen core, and on our test molecules r²SCAN's 2p shifts of Al, Si, P and S were on average 6 to 7% larger than all-electron PySCF's, by up to 0.6 eV, and some metals' were off by as large a share or more. A small shift whose initial- and final-state parts nearly cancel can be off by a larger one. A member with unlike atoms of an element gives the sort that its note names. Unless the quantity names an element, that atom can be of another element from one member to the next, as the one that binds comes first. Outside metals each face has its own zero, its vacuum level, so a change of binding energy between faces includes that of their potentials, and spectra wouldn't show it as it stands. Members can differ in their site and coverage, and their own records have the known errors."], "members": [{"member": "bare Si(100), with buckled dimers (p(2×2))", "note": "2p3/2 of surface Si bonded to H and 3 Si; its sort is unchecked against measurements", "r²SCAN": 0.65, "HSE06": 0.73, "PBEsol": 0.58}, {"member": "bare Si₀.₅Ge₀.₅(100), with buckled dimers (p(2×2))", "note": "2p3/2 of surface Si bonded to H, 2 Si and Ge; its sort is unchecked against measurements", "r²SCAN": 0.5, "HSE06": 0.6, "PBEsol": 0.44}, {"member": "bare Ge(100), with buckled dimers (p(2×2))", "note": "3d5/2 of surface Ge bonded to H and 3 Ge; its sort is unchecked against measurements", "r²SCAN": 0.36, "HSE06": 0.44, "PBEsol": 0.31}], "agreement": {"margin": 0.1, "all methods": {"on_each_member's_sign": {"agree": 3, "disagree": 0}, "on_each_pair's_order": {"agree": 3, "disagree": 0}}, "HSE06 against r²SCAN": {"on_each_member's_sign": {"agree": 3, "disagree": 0}, "on_each_pair's_order": {"agree": 3, "disagree": 0}, "mean_difference": 0.0867, "mean_absolute_difference_as_percent_of_the_mean_size": 17.2, "mean_absolute_difference_in_changes_between_members_as_percent_of_their_mean_size": 6.9}, "PBEsol against r²SCAN": {"on_each_member's_sign": {"agree": 3, "disagree": 0}, "on_each_pair's_order": {"agree": 3, "disagree": 0}, "mean_difference": -0.06, "mean_absolute_difference_as_percent_of_the_mean_size": 11.9, "mean_absolute_difference_in_changes_between_members_as_percent_of_their_mean_size": 6.9}}}]}